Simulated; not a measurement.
{"formula": "Ce4AmO10", "space_group": "I4/mmm", "property": "magnetic ordering temperature, exchange couplings and magnons", "method": {"name": "r²SCAN linear response, with a classical Monte Carlo", "program": "The DFT code and UppASD 6.0.2", "known_error": "Our tests had too few crystals with such spins to give its error, but a weak ferromagnet's temperature can be over ten times too high."}, "notes": ["These values belong to the calculated collinear order, which may well not be the real one, and another order would have others.", "The spins are turned slightly, with all the electrons free to relax, and the energy is mapped on E = −Σ J e·e over pairs of unit vectors, so a positive J favours parallel spins.", "The response is on a k-mesh of 675 points, with 162 empty bands and a smearing of 0.1 eV.", "The Curie–Weiss temperature is much rougher than an ordering temperature, and can have the wrong sign where couplings compete.", "The remaining notes are on the crystal's structure and ground state.", "Nearly all the compounds of Am from which the hull is built are copies of like elements' compounds, so a missing competing phase is likelier than usual.", "r²SCAN leaves the 4f electron of trivalent Ce at the Fermi level, which can make an insulator a metal. A partly filled 4f shell has several states in r²SCAN, and a calculation can end in one that is up to 0.1 eV per atom above the lowest.", "A partly filled 5f shell has several states in r²SCAN, and a calculation can end in one that is up to 0.1 eV per atom above the lowest, with another gap and another ranking of the magnetic orders. In our tests against measurement, r²SCAN bound trivalent americium too weakly, by about 0.8 eV for each Am atom, and tetravalent by 0.4. So it can make americium divalent where it really isn't.", "The ground state's moments on americium are the spins alone, without the orbital moments that spin–orbit coupling brings. In trivalent americium, the usual kind, the orbital moment cancels the spin, so americium may really have no moment.", "r²SCAN can give a metal moments that are too large, or that the real one lacks, and can choose the wrong order."], "caution": "Some of these results are doubtful; see the notes after them.", "structure": {"cell": {"a": 3.832, "c": 27.196}, "sites": [["Ce", "4e", 0, 0, 0.1999], ["Ce", "4e", 0, 0, 0.4002], ["Am", "2a", 0, 0, 0], ["O", "4d", 0, 0.5, 0.25], ["O", "8g", 0, 0.5, 0.0495], ["O", "8g", 0, 0.5, 0.1498]], "relaxed_in": "r²SCAN", "starting_structure": "a guess, made by putting other elements into another crystal's structure, with its cell estimated from like compounds, by learned potentials and a fit to DFT's volumes"}, "values": {"curie_temperature_K": null}, "ground_state": {"method": "r²SCAN", "program": "dft", "energy_above_hull_meV_per_atom": 8, "magnetic_order": "ferromagnetic", "kind_of_order_is_decided_in_this_method": false}, "notes_on_the_results": {"notes": ["Because of the f moments of Am, none of the figures below is given as a value.", "An oxide or a halide without a gap is often a false metal, whose couplings can be far from the real crystal's.", "In this calculation it is a metal. Its spins are Am 5.00 μB, with what they induce around them. Spin–orbit coupling is left out, and the functional describes the f moments of Am badly, so what follows may be far from the truth.", "The chief couplings in meV, each with the first atom's number of such neighbours: Am–Am +19.9 (4 at 3.83 Å), +4.2 (4 at 5.42 Å), +0.8 (4 at 7.66 Å).", "All of one atom's couplings add up to: Am +101 meV. The model fades them out between 7 and 14 Å, and each sum is of the faded ones, though the chief couplings are given whole.", "In the model this order is stable against every small turn, so no spiral, canting or other order lies lower.", "In a classical Monte Carlo (UppASD) it orders at 193 K, against 390 K in mean field. In one direction its order has next to no stiffness, since its layers or chains are hardly coupled or since couplings cancel, and a lone layer or chain of such spins never quite orders. So the Monte Carlo's figure is only an estimate: the temperature at which the order spreads across the finite sample that was simulated, or across one of its layers. Whether and where the real crystal orders would depend on its anisotropy and on quantum fluctuations, which are left out. In at least one direction its spins are joined only by pairs over 10.5 Å apart, whose couplings the model mostly or wholly fades out, so the metal's own may be stronger. The Curie–Weiss temperature is +390 K.", "Magnons, by UppASD's linear spin-wave theory without anisotropy: their band is 65 meV wide, and some spins twist almost freely, at least in one direction, so no stiffness is given for the long waves. The higher magnons would be broadened by the electrons' spin flips.", "The remaining notes are on the crystal's structure and ground state.", "The magnetic order is undecided, since the lowest states are too close to rank with confidence.", "The ground state's Fermi level lies about 0.5 eV below a gap of about 0.4 eV, with 1 hole between them for every 15 atoms. r²SCAN puts the filled 5f levels of americium too high and the empty ones too low, which can close a gap, and then makes its magnetic order unreliable. Such salts are usually insulators, so the real crystal may well have a gap.", "Spin–orbit coupling takes the ground state's density of states at the Fermi level from 0.10 to 0.13 per eV per atom."]}, "run_times": {"this_property": ["r²SCAN single point (15 atoms, 81 k-points, spin-polarised, light settings): 48 s on 4 vCPUs (Intel Xeon).", "r²SCAN single point with exchange couplings (15 atoms, 675 k-points, spin-polarised): 19 min on 32 vCPUs (Intel Xeon).", "UppASD, classical Heisenberg Monte Carlo temperature scan with the model's ground state and spin waves (1 spin and 26 couplings per cell, supercells of some thousands of spins): 22 s on 16 vCPUs (AMD EPYC).", "Together these used 10 vCPU-hours."]}}